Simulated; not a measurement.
{"formula": "LiBaBO3", "space_group": "P2_1/c", "property": "spin–orbit splittings at the band edges", "method": {"name": "r²SCAN with spin–orbit coupling", "program": "dft", "known_error": "In our tests on 11 semiconductors with no atom heavier than tellurium, r²SCAN's split-off energies were typically 5% under the measured ones (in Carrier and Wei, arXiv:cond-mat/0403409), while its gaps are usually too narrow, and its spin splittings have had only one test against measurement (Sakano et al., arXiv:1205.3005)."}, "notes": ["The bands, and so the gap, were made self-consistent with spin–orbit coupling, with no atom moved.", "The crystal has an inversion, which with time reversal keeps every level twofold, so no band's spins are split.", "Coordinates of k are in the reciprocal axes of the conventional cell.", "The remaining notes are on the crystal's structure and ground state.", "The gap in r²SCAN is typically 20 to 30% too narrow, by our tests."], "structure": {"cell": {"a": 6.479, "b": 7.114, "c": 7.414, "beta": 117.75}, "sites": [["Li", "4e", 0.0957, 0.071, 0.1974], ["Ba", "4e", 0.3239, 0.6394, 0.1644], ["B", "4e", 0.2104, 0.1635, 0.9172], ["O", "4e", 0.0136, 0.1624, 0.7277], ["O", "4e", 0.2566, 0.0054, 0.0381], ["O", "4e", 0.354, 0.1818, 0.4758]], "relaxed_in": "r²SCAN", "starting_structure": "a measured one from the Crystallography Open Database"}, "values": {"r²SCAN_gap_without_the_coupling_eV": 5.05, "r²SCAN_gap_with_the_coupling_eV": 5.05, "valence_top_at": "zone-boundary point k = (0.5, 0, 0)", "conduction_bottom_at": "zone-boundary point k = (0.5, 0, 0)", "valence_spin_splitting_meV": 0, "valence_spin_splitting_coefficient_α_eV_Å": 0, "conduction_spin_splitting_meV": 0, "conduction_spin_splitting_coefficient_α_eV_Å": 0}, "ground_state": {"method": "r²SCAN", "program": "dft", "energy_above_hull_meV_per_atom": 0, "magnetic_order": "none"}, "notes_on_the_results": {"notes": ["Without the coupling, neither edge is a threefold level that lies clear of the other bands, so no split-off energy is given."]}, "run_times": {"this_property": ["r²SCAN+SOC single point with band energies (24 atoms, 36 k-points, with a search for the band edges over many further k-points): 23 s on 16 vCPUs (AMD EPYC)."]}}